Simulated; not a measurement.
{"material": "amorphous Hf₅₄Zr₄₆ oxide", "family": "optical oxide films and glasses", "design": {"base": "Zr", "second": "Hf", "second_percent": 54, "third": null, "third_percent": 0, "fourth": null, "fourth_percent": 0}, "nominal_atomic_percent": {"Hf": 18.0, "O": 66.67, "Zr": 15.33}, "method": "One cell of this glass, which learned potentials quenched from the melt and DFT then relaxed. One cell's values scatter about the glass's. Springs kept the hot anions from pairing. So fast a quench leaves more disorder than a real glass has, and the composition may really crystallise or unmix. VASP then calculated the cells in r²SCAN+rVV10 at one k-point, without spin. A cell counts as relaxed if no force is over 0.15 eV/Å. A learned potential proposes how the ions follow a strain or a field, and directions in which it slides are pinned. That can leave one cell's modulus a fifth too high. The moduli are Voigt's averages, an upper bound. Neighbours are counted within 1.32 times the cation's usual distance to its three nearest anions, and their means are over the cations. The mean bond length averages each kind of bond's median. The formation energy is from the elements' crystals and molecules, whose runs had their own cutoff and k-meshes, with no correction. The electrons' responses are plain r²SCAN's. The spectrum is of independent electrons on a finer mesh, with the empty bands raised by HSE06's shift. Tauc's line is fitted where α is 30,000 to 200,000 per cm, and no gap is given where it ends well below the cells' lowest transitions. The index is at 633 nm, from ε∞ in a finite field, with that spectrum's dispersion.", "check_against_measurements": {"summary": "Against measurements on dense films and bulk glasses of oxides and oxynitrides, this method's mean error, and its root-mean-square error in a change, were: density 1% low and 5% (45 cases); Young's modulus 18% low and 21% (29 cases); index 1% high and 3% (34 cases); dielectric constant κ 3% low and 37% (76 cases); Tauc gap 13% low and 23% (31 cases, and 1 with no value). Over amorphous materials of all sorts, they were 1% high and 2% for 50 bond lengths, and 1% high and 13% for 53 coordination numbers. No formation energy or thermal conductivity was compared.", "properties": {"density": {"bar": "met", "least_change_taken_as_resolved": "12%"}, "Young's modulus": {"bar": "missed, with an error in a change of 21% (23% among films), against a bar of 11% and 64% for predicting no change", "least_change_taken_as_resolved": "26%"}, "refractive index": {"bar": "missed, with an error in a change of 4.1% among films, against a bar of 3.5% and 19% for predicting no change", "least_change_taken_as_resolved": "7%"}, "dielectric constant κ": {"bar": "missed, with an error in a change of 37% (45% among films), against a bar of 15% and 90% for predicting no change", "least_change_taken_as_resolved": "57%"}, "Tauc gap": {"bar": "missed, with an error in a change of 23%, against a bar of 9% and 39% for predicting no change", "least_change_taken_as_resolved": "26%"}, "mean bond length": {"bar": "missed, with an error in a change of 2.7% among films, against a bar of 2% and 22% for predicting no change", "least_change_taken_as_resolved": "4%"}, "mean coordination number": {"bar": "missed, with an error in a change of 13% (15% among films), against a bar of 10% and 69% for predicting no change", "least_change_taken_as_resolved": "17%"}}}, "known_limit": "In the comparison with measurements, five of nine films with much La or Zr had a calculated κ of 1.6 to 1.8 times the measured one, though two of LaLuO₃ had a third too little. So a rise in κ that comes from adding either may not be real.", "atoms_in_the_cell": {"Hf": 18, "O": 66, "Zr": 15}, "density_g_per_cm3": 7.691, "youngs_modulus_gpa": 166.844, "mean_coordination": 6.455, "mean_bond_length_angstrom": 2.116, "formation_energy_ev_per_atom": -3.72, "static_dielectric_constant": 20.843, "refractive_index": 2.139, "tauc_gap_ev": 5.389, "bulk_modulus_gpa": 147.703, "shear_modulus_gpa": 63.597, "electronic_dielectric_constant": 4.433, "hse06_gap_between_levels_at_gamma_ev": 5.358, "failures": [], "structure_from_the_learned_potential": {"cubic_cell_side_angstrom": 10.69, "positions_angstrom": {"Hf": [[4.914, 9.981, 1.93], [9.966, 8.575, 10.57], [7.891, 1.154, 1.083], [5.619, 1.278, 6.409], [5.968, 5.085, 5.651], [4.47, 5.346, 8.847], [2.174, 10.389, 7.375], [10.032, 1.2, 6.779], [8.49, 4.791, 2.524], [8.24, 2.889, 4.991], [10.059, 8.641, 6.758], [2.885, 5.724, 3.903], [7.839, 10.255, 4.605], [6.146, 3.868, 0.419], [10.481, 5.353, 10.004], [2.119, 6.755, 7.142], [0.422, 1.549, 10.065], [7.8, 3.159, 8.389]], "O": [[9.605, 9.187, 8.679], [2.017, 4.114, 2.601], [5.52, 6.69, 9.953], [5.99, 0.732, 8.32], [7.365, 3.06, 1.8], [9.252, 1.527, 8.756], [5.737, 6.164, 7.34], [8.57, 10.215, 6.749], [1.706, 4.576, 5.232], [10.091, 3.211, 6.068], [1.426, 6.817, 2.876], [3.003, 5.408, 10.652], [3.277, 9.977, 5.796], [1.337, 8.539, 7.674], [1.036, 9.691, 3.531], [5.379, 3.363, 6.745], [0.33, 7.072, 5.732], [3.729, 1.0, 2.552], [8.239, 6.831, 2.949], [0.766, 7.134, 10.574], [9.249, 4.445, 8.638], [9.285, 1.06, 4.878], [3.105, 4.826, 7.452], [0.454, 10.299, 0.21], [6.907, 4.158, 4.039], [6.155, 0.865, 2.131], [5.917, 8.425, 1.047], [3.722, 9.272, 3.437], [3.384, 8.707, 0.691], [5.129, 10.591, 10.638], [5.765, 6.829, 4.564], [0.867, 3.584, 10.311], [4.216, 1.729, 4.914], [3.481, 10.004, 8.838], [4.409, 3.365, 9.843], [4.61, 3.51, 1.703], [1.703, 1.941, 5.338], [0.442, 10.316, 6.195], [3.493, 7.212, 8.574], [6.647, 8.665, 8.721], [6.62, 4.659, 9.209], [8.259, 10.161, 10.629], [6.06, 9.998, 5.854], [3.229, 7.068, 5.421], [9.782, 5.384, 4.285], [6.727, 1.52, 4.564], [8.566, 0.025, 2.688], [4.08, 6.457, 2.414], [7.698, 1.919, 6.805], [0.999, 1.218, 8.129], [9.827, 5.023, 1.153], [2.49, 1.628, 10.573], [9.812, 1.67, 0.935], [9.433, 3.112, 3.347], [8.882, 6.862, 10.014], [10.004, 8.557, 1.896], [1.086, 1.505, 2.891], [7.095, 2.274, 10.121], [4.263, 4.333, 4.627], [6.799, 5.48, 1.388], [8.708, 6.965, 7.136], [6.267, 9.136, 3.478], [7.847, 4.486, 6.421], [0.578, 5.738, 7.985], [9.168, 8.724, 4.78], [3.622, 1.538, 7.436]], "Zr": [[7.324, 6.713, 8.708], [3.185, 3.236, 6.13], [4.215, 1.203, 9.436], [10.173, 7.391, 3.623], [10.552, 10.639, 2.228], [4.756, 8.643, 5.003], [2.465, 0.311, 4.038], [9.873, 5.355, 6.484], [7.78, 10.378, 8.684], [0.661, 3.201, 3.974], [6.255, 7.108, 2.498], [2.469, 7.048, 1.11], [5.248, 2.32, 3.233], [4.754, 8.593, 9.797], [2.713, 3.532, 0.716]]}}, "structure_relaxed_by_dft": {"cubic_cell_side_angstrom": 10.677, "positions_angstrom": {"Hf": [[4.892, 9.973, 1.939], [9.952, 8.566, 10.549], [7.867, 1.155, 1.087], [5.597, 1.259, 6.403], [5.954, 5.074, 5.643], [4.455, 5.338, 8.859], [2.178, 10.37, 7.378], [10.048, 1.204, 6.753], [8.486, 4.79, 2.52], [8.214, 2.872, 4.979], [10.06, 8.634, 6.738], [2.872, 5.715, 3.897], [7.834, 10.24, 4.601], [6.14, 3.864, 0.425], [10.468, 5.358, 9.97], [2.127, 6.747, 7.135], [0.408, 1.552, 10.05], [7.776, 3.148, 8.364]], "O": [[9.608, 9.192, 8.657], [2.014, 4.099, 2.608], [5.534, 6.676, 9.946], [5.988, 0.753, 8.318], [7.365, 3.06, 1.801], [9.254, 1.559, 8.735], [5.727, 6.155, 7.327], [8.589, 10.217, 6.728], [1.689, 4.575, 5.233], [10.07, 3.207, 6.053], [1.422, 6.799, 2.864], [2.999, 5.405, 10.636], [3.308, 9.978, 5.809], [1.337, 8.525, 7.673], [1.027, 9.648, 3.524], [5.384, 3.348, 6.727], [0.352, 7.067, 5.717], [3.71, 0.989, 2.562], [8.239, 6.83, 2.943], [0.766, 7.133, 10.548], [9.197, 4.479, 8.626], [9.295, 1.054, 4.854], [3.112, 4.824, 7.443], [0.456, 10.292, 0.209], [6.879, 4.138, 4.025], [6.13, 0.88, 2.123], [5.901, 8.415, 1.05], [3.703, 9.247, 3.447], [3.383, 8.713, 0.697], [5.135, 10.583, 10.636], [5.776, 6.818, 4.558], [0.852, 3.583, 10.287], [4.195, 1.732, 4.914], [3.497, 9.99, 8.829], [4.396, 3.364, 9.842], [4.601, 3.503, 1.704], [1.678, 1.927, 5.366], [0.472, 10.301, 6.166], [3.498, 7.209, 8.573], [6.646, 8.65, 8.703], [6.593, 4.646, 9.193], [8.254, 10.157, 10.6], [6.075, 9.978, 5.873], [3.24, 7.053, 5.421], [9.765, 5.383, 4.277], [6.715, 1.499, 4.554], [8.534, 0.021, 2.681], [4.066, 6.451, 2.412], [7.685, 1.901, 6.788], [1.003, 1.199, 8.128], [9.816, 5.024, 1.14], [2.479, 1.629, 10.568], [9.797, 1.658, 0.942], [9.413, 3.114, 3.348], [8.875, 6.867, 9.993], [9.976, 8.556, 1.883], [1.083, 1.49, 2.903], [7.083, 2.277, 10.111], [4.246, 4.33, 4.627], [6.798, 5.476, 1.385], [8.714, 6.964, 7.119], [6.247, 9.141, 3.481], [7.83, 4.472, 6.403], [0.585, 5.724, 7.97], [9.162, 8.721, 4.773], [3.614, 1.541, 7.44]], "Zr": [[7.315, 6.676, 8.685], [3.168, 3.225, 6.136], [4.218, 1.204, 9.437], [10.179, 7.396, 3.612], [10.527, 10.626, 2.223], [4.761, 8.627, 5.008], [2.452, 0.283, 4.046], [9.867, 5.348, 6.461], [7.778, 10.357, 8.653], [0.651, 3.183, 3.983], [6.257, 7.096, 2.494], [2.466, 7.052, 1.104], [5.239, 2.329, 3.241], [4.765, 8.585, 9.786], [2.699, 3.522, 0.717]]}}, "run_times": ["melt and quench on the learned potential PET-MAD-S 1.6, 6 runs (99 to 102 atoms): 3,356 to 9,513 s each on 4 vCPUs (AMD EPYC, Intel Xeon).", "r²SCAN+rVV10 relaxation in VASP, 6 runs (99 to 102 atoms): 248 to 521 s each on 16 vCPUs (AMD EPYC, Intel Xeon).", "r²SCAN response to a field in VASP, 4 runs (99 to 102 atoms): 916 to 1,454 s each on 16 vCPUs (Intel Xeon).", "r²SCAN+rVV10 force constants in VASP, 4 runs (99 to 102 atoms): 518 to 755 s each on 16 vCPUs (AMD EPYC, Intel Xeon).", "r²SCAN+rVV10 elastic constants in VASP, 6 runs (99 to 102 atoms): 840 to 8,031 s each on 16 vCPUs (AMD EPYC, Intel Xeon).", "HSE06 levels in VASP, 4 runs (99 to 102 atoms): 173 to 341 s each on 16 vCPUs (AMD EPYC, Intel Xeon).", "r²SCAN optical spectrum in VASP, 4 runs (99 to 102 atoms): 589 to 1,135 s each on 16 vCPUs (AMD EPYC, Intel Xeon)."]}